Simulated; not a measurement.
{"fragment": "NH2NH", "formula": "H3N2", "covered_by": "CO*, 10 in the cell, or 9.0 a nm²", "face": "Mo(321)", "about": "Part of a network of reactions for the thermal atomic layer deposition of Mo on itself. The slab was cut from the crystal at rev-vdW-DF2's lattice (a = 3.149 Å), and is 8.2 Å thick, with its lowest 45% of atoms held. It has narrow (110) terraces, between close-packed steps. In rev-vdW-DF2's tests of this slab with Cl, CO and an adatom, a finer k-mesh than the energies' moved an energy of adsorption by up to 0.02 eV (0.9%), a wider cell (where the site was the same) by 0.010 eV (0.5%), and more held layers by 0.007 eV (0.4%), where the percentages are of those energies' mean size.", "method": "Plane-wave PAW DFT in our DFT code. rev-vdW-DF2 made the structures and vibrations, from starts that learned potentials proposed, and r²SCAN+rVV10, optB88-vdW and RPBE are single points on those structures. optB88-vdW is close kin to rev-vdW-DF2, so their agreement shows little. RPBE has no dispersion, so it binds large fragments too weakly, to the slab and to each other. A star marks what is adsorbed. Energies are electronic, with no zero-point energy unless they say so. PET-MAD ran with D3 dispersion. The slab is Mo66, with its lowest 30 atoms held, in a cell of 1.11 nm² by 25 Å, with a dipole correction. Its k-mesh is 2×2 shifted for structures and 3×3 for energies, which are extrapolated from a Gaussian smearing of 0.2 eV. Each energy had a search for lower electronic states. rev-vdW-DF2's also tested for a magnet, and the other methods have spin only where it found one. In a bond or a structure the slab's atoms are marked (s) and the layer's (l), and z is from the slab's highest atom under the layer alone. Atoms count as bonded within 1.22 times the sum of their covalent radii plus 0.1 Å, and hollows of different stacking aren't told apart. Wavenumbers are with the slab held still, so by the reduced mass the stretch of a bond to one of its atoms is too low, by up to about half where that atom is much the lighter. The layer is held still too, so the stretch of a heavy atom's bond to one of its light atoms can be several times too low. The layer's copies are spectators, and whatever the equation names is added to them. Every structure has that same count, which stay whole on the slab but are arranged anew, and its energy is taken against the layer alone, as its own search arranged it, which needn't be the lowest way. What is added can squeeze the spectators into the rest of a small cell, which can cost more than on a wide face at this coverage. Only a metal atom that is added, bare or in a complex, may bond to spectators, and not if one of its ligands is their like. Any other bond to one counts as another species, and so as another step. Whether such a layer would form, or last at a process's temperature, isn't tested here.", "the_layer_alone_in_rev-vdW-DF2": {"copies_by_their_bonds": {"C to 4 Mo; O to 1 Mo": 3, "C to 3 Mo; O to 2 Mo": 2, "C to 1 Mo": 2, "C to 2 Mo; O to 1 Mo": 1, "C to 3 Mo": 1, "C to 3 Mo; O to 1 Mo": 1}}, "known_errors": ["Against 9 binding energies of H, O and small molecules on Ru, Rh and Ir, derived from measurements, the mean absolute error was 0.33 eV (29% of the mean size) in rev-vdW-DF2, 0.49 (43%) in r²SCAN+rVV10, 0.33 (29%) in optB88-vdW and 0.29 (25%) in RPBE. In rev-vdW-DF2, all of them were too strong. RPBE's error is mostly that of NH₃ and two alkanes, which it binds too weakly or not at all. In rev-vdW-DF2, 7 differences between them of over 0.2 eV (0.61 on average) were 25% off, and 100% had the right sign. So rev-vdW-DF2 missed our pass mark (0.2 eV and 25%, with differences under 50% off and 85% right in sign). Trends between faces are barely tested. No measured case had a halogen, a precursor or a large ligand, or was on Mo or a compound.", "That check is of clean faces. Among spectators only two values were checked, water's binding among O on Ru and CO's barrier to burning among O on Rh (with 0.44 of a layer, against the measured 0.5), and the mean absolute error was 0.18 eV (20% of the mean size) in rev-vdW-DF2, 0.33 (37%) in r²SCAN+rVV10, 0.18 (21%) in optB88-vdW and 0.27 (30%) in RPBE. These are too few for a pass.", "A lower arrangement may exist. A fragment that is no step's reactant has seldom had such a start.", "Of 161 random states and tops on covered faces, a search twice as long from another seed found one lower by over 0.1 eV for 29 (18%), by 1.12 eV at most, and only a higher one for 25. It found one for 1 of the 2 that had none.", "In 14 random cases with no spin in the narrower cells, VASP's r²SCAN+rVV10 gave the saddles' heights over their two ends within 0.008 eV of this program's on average (1.0% of their mean size), and 0.04 eV at worst."], "search": "The learned potential PET-MAD relaxed 68 starts, and then 32 changes to the lowest. Another learned potential relaxed the lowest again. DFT relaxed 5 of the proposed structures.", "reaction": "2 NH3(g) → NH2NH* + 1.5 H2(g)", "its_energy_eV": {"covered": {"rev-vdW-DF2": -0.38, "r²SCAN+rVV10": -0.19, "optB88-vdW": -0.29, "RPBE": 1.23, "range": "1.61 eV, 308% of their mean size (0.19 eV without RPBE)", "signs": "differ, but only by RPBE's"}, "clean": {"rev-vdW-DF2": -0.35, "r²SCAN+rVV10": -0.35, "optB88-vdW": -0.36, "RPBE": 0.53}}, "rise_from_the_clean_face_eV": {"rev-vdW-DF2": -0.04, "r²SCAN+rVV10": 0.16, "optB88-vdW": 0.07, "RPBE": 0.69, "range": "0.73 eV, 304% of their mean size (0.20 eV without RPBE)", "signs": "differ"}, "in_rev-vdW-DF2": {"bonded": "N to 2 Mo; N to 1 Mo", "bonded_on_the_clean_face": "N to 2 Mo; N to 1 Mo", "bonds_to_the_slab_Å": {"N1–Mo(s)": [2.12, 2.2], "N3–Mo(s)": [2.27]}, "own_bonds_Å": {"N1–H2": 1.03, "N1–N3": 1.44, "N3–H4": 1.03, "N3–H5": 1.03}, "bader_charge_e": -0.3, "bader_charges_e": {"N1": -0.79, "H2": 0.38, "N3": -0.72, "H4": 0.42, "H5": 0.4}, "work_function_eV": {"the_layer_alone": 5.98, "with_it": 5.42}, "wavenumbers_cm-1": "239 250 381 404 517 658 752 975 1115 1220 1321 1562 3242 3287 3315", "to_the_nearest_spectators_Å": ["H4–O(l) 2.10", "N3–C(l) 2.85", "N1–O(l) 2.93"], "structure_Å": "N1 0.00 0.00 1.35; H2 0.22 0.32 2.31; N3 -1.05 -0.98 1.33; H4 -1.88 -0.63 1.82; H5 -0.76 -1.88 1.77; Mo(s) -0.28 1.39 -0.22; Mo(s) 1.63 -0.43 -0.05; Mo(s) -1.31 -1.20 -0.91; O(l) -2.80 1.21 2.25; C(l) -2.92 -2.49 -0.21; O(l) 0.76 2.81 1.00"}, "run_times": ["a search for a fragment's layers with the learned potential PET-MAD (110 atoms): 4,876 s on 16 vCPUs (AMD EPYC).", "anneals by molecular dynamics, and relaxations with a learned potential, and not DFT (86 atoms): 76 s on one shared H100.", "relaxations with a learned potential, and not DFT, 2 runs (86 to 91 atoms): 1 to 2 s each on one shared H100.", "rev-vdW-DF2 relaxation of a slab in our DFT code, 10 runs (86 to 91 atoms): 145 to 363 s each on 16 vCPUs (AMD EPYC, Intel Xeon).", "rev-vdW-DF2 single point on a slab in our DFT code, with a search for lower electronic states, 3 runs (86 to 91 atoms): 34 to 448 s each on 16 vCPUs (AMD EPYC).", "a search for a fragment's poses with the learned potential PET-MAD (71 atoms): 134 s on 16 vCPUs (AMD EPYC).", "a search for a fragment's poses among spectators with the learned potential PET-MAD (91 atoms): 384 s on 16 vCPUs (AMD EPYC).", "r²SCAN+rVV10 single point on a slab in our DFT code, with a search for lower electronic states, 2 runs (86 to 91 atoms): 206 to 244 s each on 16 vCPUs (AMD EPYC).", "optB88-vdW single point on a slab in our DFT code, with a search for lower electronic states, 2 runs (86 to 91 atoms): 61 to 91 s each on 16 vCPUs (AMD EPYC).", "RPBE single point on a slab in our DFT code, with a search for lower electronic states, 2 runs (86 to 91 atoms): 72 to 129 s each on 16 vCPUs (AMD EPYC, Intel Xeon).", "rev-vdW-DF2 force constants of an adsorbate by finite differences in our DFT code (91 atoms): 769 s on 16 vCPUs (AMD EPYC)."]}